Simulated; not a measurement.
{"formula": "Y2MgIr4Si3", "space_group": "P-4m2", "property": "optical response and colour of a metal", "method": {"name": "r²SCAN", "program": "dft", "known_error": "In our tests on 21 metals, its reflectance near 633 nm missed the measured one by 4 percentage points in the median, but by 19 to 28 in copper, TiN and AuAl₂, and in an earlier test by 38 in VN."}, "notes": ["The spectrum is that of independent particles, without local fields or spin–orbit coupling. The free electrons' damping isn't calculated, but taken as 0.1 eV. The transitions between bands are smeared by 0.1 eV, and their lifetimes, which would smooth peaks and dips, are left out.", "A reflectance is a flat surface's at normal incidence, and the colour is that of its mirror reflection in daylight. They and ε are means over polarisations. The film is free-standing and has that mean ε, and the sunlight is AM1.5G. The sphere is far smaller than the wavelength, and a value for a range is a mean over photon energy. The dip is the lowest clear local minimum from 390 to 750 nm, and its place is only rough.", "The lowest plasmon is taken as the first energy at which ε₁ rises through zero with an ε₂ under 2, or under 5 if that zero is sharp. The strongest peak of energy loss can lie far higher. Over 8 eV ε₁ often grazes zero, so the plasmon can be many eV wide, and another zero could have counted. Its energy hasn't been tested against measurement."], "structure": {"cell": {"a": 4.073, "c": 10.282}, "sites": [["Y", "2g", 0, 0.5, 0.2559], ["Mg", "1a", 0, 0, 0], ["Ir", "1c", 0.5, 0.5, 0.5], ["Ir", "1d", 0, 0, 0.5], ["Ir", "2g", 0, 0.5, 0.8542], ["Si", "1b", 0.5, 0.5, 0], ["Si", "2g", 0, 0.5, 0.625]], "relaxed_in": "r²SCAN", "starting_structure": "a calculated one from the Alexandria database"}, "values": {"unscreened_plasma_energy_of_free_electrons_eV": 3.97, "least_unscreened_plasma_energy_over_polarisations_eV": 3.69, "polarisation_of_plasmon_and_onset": "across c", "lowest_plasmon_eV": 19.05, "interband_onset_eV": null, "reflectance_percent": {"450 nm": 54, "550 nm": 46, "633 nm": 50, "650 nm": 50}, "permittivity_at_633_nm": {"ε1": 5.3, "ε2": 17}, "dip_in_reflectance": {"wavelength_nm": 400, "reflectance_percent": 44}, "interband_ε2": {"0.5 eV": 41, "0.75 eV": 28, "1 eV": 33, "1.25 eV": 18, "1.5 eV": 18, "2 eV": 17, "3 eV": 12, "5 eV": 6.8}, "colour_CIELAB": {"L*": 75, "a*": 3, "b*": -4, "C*": 5}, "sunlight_absorbed_by_an_opaque_piece_percent": 46, "daylight_through_a_10_nm_film_percent": 26, "width_of_hyperbolic_range_eV": 0.0, "absorption_of_a_small_sphere_in_water_um2_per_um3": {"400 to 700 nm": 15, "700 to 1350 nm": 5.9}, "mean_interband_ε2_from_800_to_2500_nm": 27}, "ground_state": {"method": "r²SCAN", "program": "dft", "energy_above_hull_meV_per_atom": 23, "magnetic_order": "none"}, "notes_on_the_results": {"notes": ["The free electrons' plasma energy is 3.97 eV (4.1 across c and 3.7 along c). The plasmon is given for light polarised across c, where the crystal conducts best. That polarisation's ε₁ first rises through zero at 1.07 eV, but with an ε₂ of 16 that is too damped to count as a plasmon. The lowest zero that is sharp, or has little loss, is the plasmon at 19.05 eV.", "For light polarised across c, the ε₂ of the transitions between bands is already over 1 at 0.3 eV, the lowest energy that is looked at, so no onset is given. A clear window, in which it stays under 1 just above the plasmon, is looked for only where the plasmon lies under 5 eV.", "At 633 nm, by axis, ε is 9.8 + 19i across c and −3.5 + 13i along c. Depending on the polarisation, it reflects 48% across c and 53% along c, a contrast of 4 points by the unrounded values.", "The absorption of a small sphere of it in water has no strong, clear peak between 0.5 and 5 eV, but rises to 57 μm² per μm³ by 5 eV. The sphere's plasmon needs ε₁ near −3.5 and a small ε₂.", "From 1.08 eV to 2.20 eV, ε₁ is negative for one polarisation and positive for another, and that is the widest of several such stretches. But to count as hyperbolic it has to be larger in size than ε₂ in both, and no such range is 0.05 eV wide. Within that stretch it comes nearest at 1.64 eV, where ε is 11 + 17i across c and −13 + 21i along c."]}, "run_times": {"this_property": ["r²SCAN single point with independent-particle optics (10 atoms, 384 k-points, 192-point k-mesh for the optics, 141 bands, k·p interpolation between the k-points): 77 s on 4 vCPUs (AMD EPYC)."]}}